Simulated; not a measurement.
{"formula": "Ti8C5", "space_group": "R-3m", "property": "plasma frequency and Fermi velocity", "method": {"name": "r²SCAN", "program": "The DFT code and BoltzTraP2 26.3.1", "known_error": "In our tests on 28 metals, its plasma frequencies missed the measured ones by 13% in the median and were mostly too high, most of all in the magnets Fe and FeSn, at 1.7 and 2.6 times the measured."}, "notes": ["BoltzTraP2 interpolated the bands from 2496 irreducible k-points. The sums over the Fermi surface are at 300 K, without spin–orbit coupling. The plasma frequency is Drude's, unscreened. All electrons are taken to have one mean free path λ, which isn't calculated. Correlations that make electrons heavier are left out."], "caution": "The crystal's structure or ground state is in some doubt; see the notes after the results.", "values": {"plasma_frequency_eV": 1.95, "rms_fermi_velocity_1e5_m_per_s": 2.36, "resistivity_times_mean_free_path_1e-16_ohm_m2": 34.1, "lowest_plasma_frequency_eV": 1.9, "highest_plasma_frequency_eV": 1.97, "resistivity_times_mean_free_path_along_best_axis_1e-16_ohm_m2": 33.0, "resistivity_times_mean_free_path_along_worst_axis_1e-16_ohm_m2": 36.6}, "structure": {"cell": {"a": 6.121, "c": 14.852}, "sites": [["Ti", "6c", 0, 0, 0.2442], ["Ti", "18h", 0.162, 0.838, 0.0877], ["C", "3a", 0, 0, 0], ["C", "3b", 0, 0, 0.5], ["C", "9d", 0.5, 0, 0.5]], "relaxed_in": "r²SCAN", "starting_structure": "a calculated one from the Materials Project"}, "ground_state": {"method": "r²SCAN", "program": "dft", "energy_above_hull_meV_per_atom": 21, "magnetic_order": "none"}, "notes_on_the_results": {"notes": ["The plasma frequency is 1.97 eV in the ab plane and 1.90 along c, with a root mean square of 1.95.", "The resistivity times λ is 33.0 × 10⁻¹⁶ Ω m² in the ab plane and 36.6 along c, with a harmonic mean of 34.1.", "The remaining notes are on the crystal's structure and ground state.", "Learned potentials relaxed some other structures of this formula and put them higher, and DFT didn't calculate them, so one may still be lower."]}, "run_times": {"this_property": ["r²SCAN single point with band energies, 10 runs (13 atoms, 7×7×7 k-mesh): from 4 s (bands at 65 k-points) to 53 s (bands at 1,248 k-points) on 16 vCPUs, summing to 3.3 min.", "BoltzTraP2, band interpolation and Boltzmann transport, 5 runs (13 atoms, 6 bands): from 4 s (65 irreducible k-points) to 37 s (2,496 irreducible k-points) on 4 vCPUs, summing to 59 s.", "Together these used 57 vCPU-minutes."]}}